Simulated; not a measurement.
{"material": "Cu on AlN(000-1)", "family": "contacts to nitride semiconductors", "design": {"semiconductor": "AlN", "face": "(000-1)", "contact": "Cu"}, "name": "Cu on AlN(000-1)", "semiconductor": "AlN", "semiconductor_face": "(000-1)", "contact": "Cu", "contact_structure": "fcc", "contact_space_group": "Fm-3m", "spin": "none, so any magnetic order is left out", "terminating_element": null, "segregated_element": null, "method": "Periodic cells of alternating semiconductor and contact, each with two interfaces and its own orientation of the contact, which takes the strain. The learned potential PET-MAD chose each cell's endings and arrangement. Our DFT code then relaxed all but the semiconductor's middle in r²SCAN (PAW, 480 eV). A barrier joins r²SCAN's Fermi level to the bulk's HSE06 band edges through the electrostatic potential in that middle, with spin–orbit coupling in the valence edge. It is the named face's, and the interface energy is the mean of that face's and the opposite one's. The interface energy is against the bulk semiconductor and the strained contact, whose strain energy is the learned potential's, at the chemical potentials given, which are in the middle of any range that is left free, and against the pure element for any added atoms. That with no reservoir has each cell at the potentials that favour it least, of those that the two crystals allow. A relaxation has settled once its forces are under 0.12 eV/Å and the next step promises under 0.03 eV, or once they are under 0.35 eV/Å and two steps have gained under 0.03 eV.", "check_against_measurements": {"summary": "This method failed its comparison with measurements on such contacts. Against published electron barriers of 13 contacts on GaN and AlN, it was 1.16 eV off (root mean square), though studies of n-type and p-type layers differ by more than that among themselves. Within one study, the difference between two contacts was 1.00 eV off, which is worse than the 0.42 eV of predicting none. AlGaN₂, BN, most compounds and interface energies are unchecked. That comparison came before the search was made to favour stoichiometric faces, and a rerun of most of its cases was still worse than predicting none. The calculated gaps of GaN and AlN are 3.15 and 5.61 eV, against a measured 3.43 (Liu et al., MRS Proceedings) and 6.02 (Physical Review B 82, 075208, 2010). So these values are this method's, and aren't known to be a real contact's.", "properties": {}}, "notes": ["on this polar face the barrier is rough, as the potential's slope in the semiconductor's middle is followed in a straight line to the face", "every interface is clean and at 0 K; the search lets the outer 3 to 4 Å of each crystal mix, which for a reactive metal can take up most or all of the contact, as that may be only 11 Å thick", "the search is short and can miss the lowest arrangement, and the barriers have no image lowering or band bending", "the k-mesh is shifted to leave out the zone's centre, so states at a band's very edge aren't sampled; a negative barrier means that the Fermi level lies in the band, and its size is rough", "VASP supplied the band edges' small steps from the k-mesh to the true extrema, and the spin–orbit shift", "in choosing the cells, any more or less N than a stoichiometric face has was priced at whichever end of the semiconductor's range of chemical potentials favours it least", "the search could add or remove outer atoms, so the element that meets the contact needn't be the one that usually ends this face"], "electron_barrier_eV": 3.56, "hole_barrier_eV": 2.05, "hse06_band_gap_eV": 5.61, "interface_energy_J_per_m2": 2.18, "interface_energy_with_no_reservoir_J_per_m2": 2.18, "values_are": "means over the cells", "cells_without_a_result": 0, "barrier_standard_error_eV": 0.16, "barrier_standard_error_is": "from the 0.27 eV by which such a contact's cells usually scatter", "chemical_potentials_against_the_elements_eV": {"Al": -1.63, "N": -1.63, "Cu": 0.0}, "cells": [{"contact_face": "(111)", "contact_strains_percent": [2.2, 2.2], "area_angstrom2": 75.2, "formula": "Al81Cu91N81", "electron_barrier_eV": 3.34, "hole_barrier_eV": 2.26, "interface_energy_J_per_m2": 2.18, "rough_electron_barrier_at_the_opposite_face_eV": 2.71, "k_mesh": [4, 4, 1], "largest_force_eV_per_angstrom": 0.012, "relaxation_settled": true, "thickest_mixed_layer_angstrom": 0.0, "contact_atoms": 91, "contact_atoms_over_3.6_angstrom_from_the_semiconductors": 65, "structure_from_the_learned_potential": {"lattice_angstrom": [[9.318, 0.0, 0.0], [4.659, 8.069, 0.0], [0.9, -0.314, 36.958]], "species": ["Cu", "Cu", "Cu", "Cu", "Cu", "Cu", "Cu", "Cu", "Cu", "Cu", "Cu", "Cu", "Cu", "Cu", "Cu", "Cu", "Cu", "Cu", "Cu", "Cu", "Cu", "Cu", "Cu", "Cu", "Cu", "Cu", "Al", "Al", "Al", "Al", "Al", "Al", "Al", "Al", "Al", "N", "N", "N", "N", "N", "N", "N", "N", "N", "Al", "Al", "Al", "Al", "Al", "Al", "Al", "Al", "Al", "N", "N", "N", "N", "N", "N", "N", "N", "N", "Al", "Al", "Al", "Al", "Al", "Al", "Al", "Al", "Al", "N", "N", "N", "N", "N", "N", "N", "N", "N", "Al", "Al", "Al", "Al", "Al", "Al", "Al", "Al", "Al", "N", "N", "N", "N", "N", "N", "N", "N", "N", "Al", "Al", "Al", "Al", "Al", "Al", "Al", "Al", "Al", "N", "N", "N", "N", "N", "N", "N", "N", "N", "Al", "Al", "Al", "Al", "Al", "Al", "Al", "Al", "Al", "N", "N", "N", "N", "N", "N", "N", "N", "N", "Al", "Al", "Al", "Al", "Al", "Al", "Al", "Al", "Al", "N", "N", "N", "N", "N", "N", "N", "N", "N", "Al", "Al", "Al", "Al", "Al", "Al", "Al", "Al", "Al", "N", "N", "N", "N", "N", "N", "N", "N", "N", "Al", "Al", "Al", "Al", "Al", "Al", "Al", "Al", "Al", "N", "N", "N", "N", "N", "N", "N", "N", "N", "Cu", "Cu", "Cu", "Cu", "Cu", "Cu", "Cu", "Cu", "Cu", "Cu", "Cu", "Cu", "Cu", "Cu", "Cu", "Cu", "Cu", "Cu", "Cu", "Cu", "Cu", "Cu", "Cu", "Cu", "Cu", "Cu", "Cu", "Cu", "Cu", "Cu", "Cu", "Cu", "Cu", "Cu", "Cu", "Cu", "Cu", "Cu", "Cu", "Cu", "Cu", "Cu", "Cu", "Cu", "Cu", "Cu", "Cu", "Cu", "Cu", "Cu", "Cu", "Cu", "Cu", "Cu", "Cu", "Cu", "Cu", "Cu", "Cu", "Cu", "Cu", "Cu", "Cu", "Cu", "Cu"], "cartesian_positions_angstrom": [[4.565, 4.948, -14.715], [11.352, 4.298, -14.715], [12.056, 6.813, -14.714], [6.358, 3.082, -14.665], [5.258, 7.45, -14.656], [8.12, 1.23, -14.668], [3.855, 2.449, -14.65], [8.841, 3.684, -14.668], [9.544, 6.164, -14.65], [1.319, 1.835, -14.64], [7.06, 5.564, -14.64], [5.621, 0.596, -14.633], [7.773, 8.045, -14.577], [3.111, 5.356, -12.756], [4.92, 3.543, -12.645], [13.098, 7.831, -12.646], [5.597, 6.009, -12.639], [9.953, 4.701, -12.641], [2.431, 2.879, -12.633], [10.623, 7.185, -12.628], [7.421, 4.129, -12.58], [9.205, 2.244, -12.58], [6.685, 1.639, -12.579], [1.66, 0.4, -12.508], [4.202, 1.026, -12.503], [8.129, 6.585, -12.501], [7.766, 2.689, -10.295], [7.764, 8.068, -10.279], [6.232, 5.354, -10.275], [6.223, 0.027, -10.275], [10.841, 2.685, -10.273], [9.321, 5.389, -10.271], [4.668, 8.062, -10.272], [4.649, 2.683, -10.269], [12.425, 5.378, -10.267], [3.09, 3.58, -9.682], [4.672, 6.263, -9.683], [10.876, 6.291, -9.683], [7.77, 6.279, -9.677], [4.652, 0.895, -9.676], [1.555, 0.89, -9.675], [7.776, 0.899, -9.666], [6.21, 3.573, -9.666], [9.31, 3.594, -9.666], [3.1, 3.585, -7.746], [4.663, 6.272, -7.747], [10.872, 6.282, -7.747], [7.768, 0.899, -7.74], [7.767, 6.277, -7.74], [6.213, 3.583, -7.74], [9.314, 3.588, -7.739], [1.553, 0.894, -7.74], [4.656, 0.897, -7.74], [3.106, 5.379, -7.186], [6.215, 5.378, -7.18], [9.321, 5.382, -7.18], [6.212, 0.003, -7.18], [4.655, 2.69, -7.181], [4.66, 8.065, -7.181], [10.868, 2.687, -7.18], [3.106, -0.001, -7.178], [7.765, 2.689, -7.173], [0.001, -0.002, -5.264], [10.871, 2.689, -5.264], [12.424, 5.379, -5.267], [7.765, 8.069, -5.262], [4.658, 2.69, -5.264], [6.213, 5.379, -5.264], [10.872, 8.07, -5.264], [7.765, 2.689, -5.261], [9.32, 5.38, -5.264], [7.766, 0.895, -4.688], [9.318, 3.587, -4.688], [10.872, 6.276, -4.689], [1.552, 0.896, -4.688], [3.105, 3.586, -4.689], [4.659, 6.274, -4.689], [4.659, 0.896, -4.688], [6.211, 3.586, -4.688], [7.765, 6.275, -4.688], [7.765, 0.897, -2.781], [9.318, 3.586, -2.781], [10.871, 6.276, -2.781], [1.553, 0.897, -2.781], [3.106, 3.586, -2.781], [4.659, 6.276, -2.781], [4.659, 0.897, -2.781], [6.212, 3.586, -2.781], [7.765, 6.276, -2.781], [0.0, 0.0, -2.193], [10.871, 2.69, -2.193], [12.424, 5.38, -2.193], [7.765, 8.069, -2.193], [4.659, 2.69, -2.193], [6.212, 5.38, -2.193], [10.871, 8.069, -2.193], [7.765, 2.69, -2.193], [9.318, 5.38, -2.193], [0.0, 0.0, -0.294], [10.871, 2.69, -0.294], [12.424, 5.38, -0.294], [7.765, 8.069, -0.294], [4.659, 2.69, -0.294], [6.212, 5.38, -0.294], [10.871, 8.069, -0.294], [7.765, 2.69, -0.294], [9.318, 5.38, -0.294], [7.765, 0.897, 0.294], [9.318, 3.586, 0.294], [10.871, 6.276, 0.294], [1.553, 0.897, 0.294], [3.106, 3.586, 0.294], [4.659, 6.276, 0.294], [4.659, 0.897, 0.294], [6.212, 3.586, 0.294], [7.765, 6.276, 0.294], [7.765, 0.897, 2.193], [9.318, 3.586, 2.193], [10.871, 6.276, 2.193], [1.553, 0.897, 2.193], [3.106, 3.586, 2.193], [4.659, 6.276, 2.193], [4.659, 0.897, 2.193], [6.212, 3.586, 2.193], [7.765, 6.276, 2.193], [0.0, 0.0, 2.781], [10.871, 2.69, 2.781], [12.424, 5.38, 2.781], [7.765, 8.069, 2.781], [4.659, 2.69, 2.781], [6.212, 5.38, 2.781], [10.871, 8.069, 2.781], [7.765, 2.69, 2.781], [9.318, 5.38, 2.781], [0.001, 0.0, 4.681], [10.872, 2.69, 4.68], [12.424, 5.379, 4.68], [7.766, 8.069, 4.681], [4.659, 2.69, 4.685], [6.213, 5.379, 4.681], [10.872, 8.069, 4.686], [7.766, 2.69, 4.685], [9.319, 5.379, 4.68], [7.768, 0.896, 5.272], [9.322, 3.588, 5.273], [10.872, 6.272, 5.273], [1.554, 0.897, 5.274], [3.103, 3.587, 5.273], [4.659, 6.275, 5.274], [4.657, 0.895, 5.272], [6.211, 3.588, 5.272], [7.765, 6.275, 5.274], [7.764, 6.276, 7.172], [4.66, 6.277, 7.173], [1.554, 0.896, 7.173], [3.104, 3.586, 7.172], [10.873, 6.274, 7.173], [9.32, 3.588, 7.172], [4.657, 0.894, 7.174], [7.769, 0.897, 7.174], [6.211, 3.59, 7.175], [10.873, 8.064, 7.741], [7.77, 2.696, 7.745], [4.653, 2.692, 7.747], [4.668, 8.065, 7.769], [7.758, 8.064, 7.77], [6.212, 5.388, 7.772], [9.317, 5.381, 7.773], [3.11, 5.377, 7.774], [10.87, 2.688, 7.778], [6.217, 0.003, 9.639], [7.761, 2.689, 9.642], [4.664, 2.683, 9.644], [9.32, 0.006, 9.665], [6.206, 5.375, 9.668], [7.775, 8.062, 9.666], [9.317, 5.373, 9.67], [12.421, 5.386, 9.671], [1.561, 2.687, 9.676], [7.766, 0.901, 10.172], [4.666, 0.892, 10.178], [6.209, 3.582, 10.186], [10.87, 6.278, 10.243], [9.318, 3.583, 10.261], [3.112, 3.585, 10.269], [4.656, 6.279, 10.3], [1.56, 0.892, 10.301], [7.764, 6.268, 10.304], [10.831, 4.41, 12.073], [10.061, 1.818, 12.106], [4.135, 5.014, 12.113], [8.96, 6.401, 12.118], [3.296, 2.675, 12.115], [7.594, 1.169, 12.11], [5.98, 3.238, 12.116], [4.99, 0.804, 12.116], [11.428, 6.818, 12.118], [8.456, 3.758, 12.119], [4.698, 7.351, 12.177], [2.474, 0.159, 12.189], [6.659, 5.705, 12.208], [6.178, 1.725, 14.116], [11.923, 5.419, 14.126], [9.415, 4.869, 14.126], [1.838, 2.959, 14.125], [8.66, 2.317, 14.126], [10.097, 7.352, 14.134], [4.423, 3.574, 14.136], [12.584, 7.888, 14.144], [3.644, 1.153, 14.15], [6.949, 4.2, 14.158], [1.086, 0.463, 14.182], [5.13, 6.021, 14.189], [7.62, 6.755, 14.197], [6.166, 7.106, 16.212], [8.685, 7.748, 16.212], [6.521, 0.28, 16.192], [4.743, 2.14, 16.192], [9.012, 0.894, 16.195], [7.247, 2.757, 16.186], [5.469, 4.608, 16.206], [2.213, 1.519, 16.184], [9.744, 3.386, 16.163], [7.976, 5.258, 16.191], [2.948, 3.988, 16.17], [10.478, 5.872, 16.174], [12.978, 6.47, 16.187], [2.584, 0.075, 18.242], [5.093, 0.695, 18.247], [7.594, 1.317, 18.224], [5.817, 3.171, 18.23], [10.104, 1.933, 18.21], [8.324, 3.8, 18.212], [6.537, 5.663, 18.234], [3.3, 2.545, 18.222], [10.825, 4.412, 18.206], [9.041, 6.285, 18.236], [4.016, 5.031, 18.219], [11.536, 6.901, 18.225], [4.727, 7.522, 18.225], [3.658, 1.1, 20.289], [6.17, 1.728, 20.27], [8.675, 2.351, 20.242], [6.901, 4.214, 20.248], [1.859, 2.956, 20.24], [9.392, 4.829, 20.257], [7.608, 6.701, 20.287], [4.379, 3.58, 20.241], [11.888, 5.45, 20.237], [10.102, 7.317, 20.29], [5.093, 6.082, 20.24], [12.605, 7.947, 20.248], [1.144, 0.492, 20.259]]}, "structure_relaxed_in_r2scan": {"lattice_angstrom": [[9.318, 0.0, 0.0], [4.659, 8.069, 0.0], [0.906, -0.353, 36.96]], "species": ["Cu", "Cu", "Cu", "Cu", "Cu", "Cu", "Cu", "Cu", "Cu", "Cu", "Cu", "Cu", "Cu", "Cu", "Cu", "Cu", "Cu", "Cu", "Cu", "Cu", "Cu", "Cu", "Cu", "Cu", "Cu", "Cu", "Al", "Al", "Al", "Al", "Al", "Al", "Al", "Al", "Al", "N", "N", "N", "N", "N", "N", "N", "N", "N", "Al", "Al", "Al", "Al", "Al", "Al", "Al", "Al", "Al", "N", "N", "N", "N", "N", "N", "N", "N", "N", "Al", "Al", "Al", "Al", "Al", "Al", "Al", "Al", "Al", "N", "N", "N", "N", "N", "N", "N", "N", "N", "Al", "Al", "Al", "Al", "Al", "Al", "Al", "Al", "Al", "N", "N", "N", "N", "N", "N", "N", "N", "N", "Al", "Al", "Al", "Al", "Al", "Al", "Al", "Al", "Al", "N", "N", "N", "N", "N", "N", "N", "N", "N", "Al", "Al", "Al", "Al", "Al", "Al", "Al", "Al", "Al", "N", "N", "N", "N", "N", "N", "N", "N", "N", "Al", "Al", "Al", "Al", "Al", "Al", "Al", "Al", "Al", "N", "N", "N", "N", "N", "N", "N", "N", "N", "Al", "Al", "Al", "Al", "Al", "Al", "Al", "Al", "Al", "N", "N", "N", "N", "N", "N", "N", "N", "N", "Al", "Al", "Al", "Al", "Al", "Al", "Al", "Al", "Al", "N", "N", "N", "N", "N", "N", "N", "N", "N", "Cu", "Cu", "Cu", "Cu", "Cu", "Cu", "Cu", "Cu", "Cu", "Cu", "Cu", "Cu", "Cu", "Cu", "Cu", "Cu", "Cu", "Cu", "Cu", "Cu", "Cu", "Cu", "Cu", "Cu", "Cu", "Cu", "Cu", "Cu", "Cu", "Cu", "Cu", "Cu", "Cu", "Cu", "Cu", "Cu", "Cu", "Cu", "Cu", "Cu", "Cu", "Cu", "Cu", "Cu", "Cu", "Cu", "Cu", "Cu", "Cu", "Cu", "Cu", "Cu", "Cu", "Cu", "Cu", "Cu", "Cu", "Cu", "Cu", "Cu", "Cu", "Cu", "Cu", "Cu", "Cu"], "cartesian_positions_angstrom": [[4.547, 4.952, -14.721], [11.34, 4.311, -14.727], [12.052, 6.818, -14.724], [6.349, 3.086, -14.683], [5.254, 7.451, -14.674], [8.12, 1.237, -14.686], [3.841, 2.457, -14.672], [8.832, 3.691, -14.689], [9.537, 6.173, -14.675], [1.312, 1.846, -14.665], [7.046, 5.564, -14.66], [5.621, 0.604, -14.655], [7.768, 8.052, -14.609], [3.088, 5.359, -12.753], [4.891, 3.524, -12.675], [13.101, 7.827, -12.673], [5.583, 5.991, -12.656], [9.922, 4.715, -12.668], [2.402, 2.883, -12.66], [10.609, 7.193, -12.654], [7.4, 4.119, -12.594], [9.193, 2.243, -12.597], [6.671, 1.635, -12.6], [1.648, 0.394, -12.549], [4.182, 1.018, -12.548], [8.107, 6.579, -12.542], [7.766, 2.69, -10.307], [7.764, 8.068, -10.288], [6.231, 5.364, -10.29], [6.219, 0.022, -10.292], [10.849, 2.683, -10.286], [9.32, 5.393, -10.288], [4.672, 8.061, -10.292], [4.65, 2.683, -10.29], [12.426, 5.38, -10.271], [3.095, 3.582, -9.67], [4.67, 6.267, -9.668], [10.875, 6.289, -9.669], [7.77, 6.278, -9.658], [4.656, 0.897, -9.662], [1.554, 0.893, -9.659], [7.776, 0.898, -9.666], [6.21, 3.577, -9.664], [9.313, 3.594, -9.663], [3.103, 3.584, -7.761], [4.664, 6.273, -7.76], [10.872, 6.281, -7.76], [7.768, 0.898, -7.759], [7.769, 6.277, -7.753], [6.213, 3.584, -7.758], [9.317, 3.587, -7.757], [1.553, 0.893, -7.753], [4.657, 0.898, -7.755], [3.107, 5.379, -7.178], [6.216, 5.378, -7.172], [9.322, 5.381, -7.172], [6.212, 0.004, -7.173], [4.657, 2.691, -7.173], [4.659, 8.066, -7.172], [10.869, 2.688, -7.172], [3.107, -0.0, -7.169], [7.766, 2.689, -7.171], [-0.0, -0.001, -5.269], [10.87, 2.689, -5.269], [12.424, 5.38, -5.272], [7.766, 8.069, -5.266], [4.659, 2.691, -5.269], [6.213, 5.379, -5.269], [10.871, 8.07, -5.269], [7.765, 2.69, -5.268], [9.32, 5.38, -5.268], [7.766, 0.896, -4.683], [9.318, 3.587, -4.683], [10.872, 6.277, -4.684], [1.553, 0.896, -4.683], [3.106, 3.587, -4.684], [4.66, 6.275, -4.684], [4.66, 0.897, -4.683], [6.212, 3.586, -4.683], [7.766, 6.276, -4.683], [7.765, 0.897, -2.781], [9.318, 3.586, -2.781], [10.871, 6.276, -2.781], [1.553, 0.897, -2.781], [3.106, 3.586, -2.781], [4.659, 6.276, -2.781], [4.659, 0.897, -2.781], [6.212, 3.586, -2.781], [7.765, 6.276, -2.781], [0.0, 0.0, -2.193], [10.871, 2.69, -2.193], [12.424, 5.38, -2.193], [7.765, 8.069, -2.193], [4.659, 2.69, -2.193], [6.212, 5.38, -2.193], [10.871, 8.069, -2.193], [7.765, 2.69, -2.193], [9.318, 5.38, -2.193], [0.0, 0.0, -0.294], [10.871, 2.69, -0.294], [12.424, 5.38, -0.294], [7.765, 8.069, -0.294], [4.659, 2.69, -0.294], [6.212, 5.38, -0.294], [10.871, 8.069, -0.294], [7.765, 2.69, -0.294], [9.318, 5.38, -0.294], [7.765, 0.897, 0.294], [9.318, 3.586, 0.294], [10.871, 6.276, 0.294], [1.553, 0.897, 0.294], [3.106, 3.586, 0.294], [4.659, 6.276, 0.294], [4.659, 0.897, 0.294], [6.212, 3.586, 0.294], [7.765, 6.276, 0.294], [7.765, 0.897, 2.193], [9.318, 3.586, 2.193], [10.871, 6.276, 2.193], [1.553, 0.897, 2.193], [3.106, 3.586, 2.193], [4.659, 6.276, 2.193], [4.659, 0.897, 2.193], [6.212, 3.586, 2.193], [7.765, 6.276, 2.193], [0.0, 0.0, 2.781], [10.871, 2.69, 2.781], [12.424, 5.38, 2.781], [7.765, 8.069, 2.781], [4.659, 2.69, 2.781], [6.212, 5.38, 2.781], [10.871, 8.069, 2.781], [7.765, 2.69, 2.781], [9.318, 5.38, 2.781], [-0.001, 0.0, 4.682], [10.87, 2.69, 4.681], [12.423, 5.379, 4.681], [7.764, 8.069, 4.682], [4.658, 2.69, 4.686], [6.211, 5.379, 4.682], [10.871, 8.069, 4.687], [7.764, 2.69, 4.686], [9.318, 5.38, 4.681], [7.767, 0.896, 5.268], [9.32, 3.588, 5.268], [10.871, 6.273, 5.268], [1.553, 0.898, 5.269], [3.102, 3.588, 5.268], [4.658, 6.276, 5.269], [4.656, 0.895, 5.268], [6.21, 3.589, 5.268], [7.764, 6.275, 5.268], [7.762, 6.276, 7.169], [4.659, 6.277, 7.17], [1.552, 0.895, 7.171], [3.103, 3.585, 7.169], [10.872, 6.275, 7.17], [9.318, 3.588, 7.17], [4.655, 0.893, 7.174], [7.768, 0.897, 7.174], [6.208, 3.59, 7.175], [10.872, 8.064, 7.732], [7.767, 2.696, 7.736], [4.651, 2.691, 7.737], [4.666, 8.065, 7.761], [7.756, 8.063, 7.761], [6.21, 5.389, 7.764], [9.315, 5.382, 7.762], [3.109, 5.377, 7.765], [10.868, 2.688, 7.767], [6.216, 0.005, 9.638], [7.757, 2.692, 9.642], [4.658, 2.683, 9.643], [9.316, 0.006, 9.668], [6.204, 5.378, 9.67], [7.768, 8.064, 9.666], [9.315, 5.377, 9.666], [12.421, 5.384, 9.669], [1.555, 2.687, 9.673], [7.763, 0.906, 10.156], [4.663, 0.89, 10.161], [6.202, 3.583, 10.168], [10.871, 6.28, 10.228], [9.314, 3.589, 10.241], [3.106, 3.583, 10.25], [4.652, 6.28, 10.294], [1.556, 0.895, 10.29], [7.764, 6.269, 10.296], [10.844, 4.415, 12.108], [10.095, 1.808, 12.121], [4.158, 5.046, 12.127], [8.946, 6.405, 12.121], [3.306, 2.716, 12.112], [7.618, 1.159, 12.103], [6.001, 3.257, 12.106], [4.987, 0.816, 12.102], [11.418, 6.809, 12.108], [8.498, 3.745, 12.114], [4.724, 7.357, 12.193], [2.49, 0.166, 12.205], [6.673, 5.707, 12.227], [6.191, 1.732, 14.101], [11.942, 5.428, 14.13], [9.423, 4.885, 14.129], [1.852, 2.96, 14.132], [8.669, 2.318, 14.125], [10.106, 7.368, 14.127], [4.449, 3.581, 14.134], [12.595, 7.891, 14.144], [3.657, 1.163, 14.15], [6.967, 4.206, 14.162], [1.101, 0.463, 14.198], [5.147, 6.031, 14.21], [7.626, 6.763, 14.214], [6.162, 7.117, 16.227], [8.685, 7.759, 16.213], [6.517, 0.292, 16.186], [4.744, 2.15, 16.19], [9.006, 0.903, 16.193], [7.244, 2.763, 16.184], [5.469, 4.616, 16.21], [2.215, 1.527, 16.188], [9.746, 3.392, 16.158], [7.976, 5.264, 16.196], [2.95, 3.998, 16.167], [10.476, 5.884, 16.169], [12.971, 6.482, 16.193], [2.587, 0.064, 18.242], [5.09, 0.69, 18.242], [7.591, 1.305, 18.219], [5.816, 3.162, 18.226], [10.104, 1.921, 18.204], [8.327, 3.787, 18.21], [6.545, 5.651, 18.237], [3.297, 2.54, 18.213], [10.827, 4.41, 18.197], [9.042, 6.277, 18.236], [4.021, 5.026, 18.216], [11.534, 6.899, 18.221], [4.728, 7.51, 18.229], [3.651, 1.093, 20.277], [6.166, 1.716, 20.263], [8.668, 2.333, 20.236], [6.89, 4.195, 20.247], [1.847, 2.95, 20.229], [9.383, 4.816, 20.251], [7.606, 6.689, 20.284], [4.367, 3.567, 20.236], [11.886, 5.44, 20.233], [10.1, 7.31, 20.282], [5.092, 6.065, 20.244], [12.606, 7.934, 20.248], [1.142, 0.48, 20.256]]}}, {"contact_face": "(100)", "contact_strains_percent": [6.3, 2.3], "area_angstrom2": 41.8, "formula": "Al45Cu48N45", "electron_barrier_eV": 3.71, "hole_barrier_eV": 1.9, "interface_energy_J_per_m2": 2.2, "rough_electron_barrier_at_the_opposite_face_eV": 2.43, "k_mesh": [6, 4, 1], "largest_force_eV_per_angstrom": 0.011, "relaxation_settled": true, "thickest_mixed_layer_angstrom": 0.0, "contact_atoms": 48, "contact_atoms_over_3.6_angstrom_from_the_semiconductors": 36, "structure_from_the_learned_potential": {"lattice_angstrom": [[4.659, 2.69, 0.0], [-6.212, 5.38, 0.0], [3.076, -2.162, 36.253]], "species": ["Cu", "Cu", "Cu", "Cu", "Cu", "Cu", "Cu", "Cu", "Cu", "Cu", "Cu", "Cu", "Al", "Al", "Al", "Al", "Al", "N", "N", "N", "N", "N", "Al", "Al", "Al", "Al", "Al", "N", "N", "N", "N", "N", "Al", "Al", "Al", "Al", "Al", "N", "N", "N", "N", "N", "Al", "Al", "Al", "Al", "Al", "N", "N", "N", "N", "N", "Al", "Al", "Al", "Al", "Al", "N", "N", "N", "N", "N", "Al", "Al", "Al", "Al", "Al", "N", "N", "N", "N", "N", "Al", "Al", "Al", "Al", "Al", "N", "N", "N", "N", "N", "Al", "Al", "Al", "Al", "Al", "N", "N", "N", "N", "N", "Al", "Al", "Al", "Al", "Al", "N", "N", "N", "N", "N", "Cu", "Cu", "Cu", "Cu", "Cu", "Cu", "Cu", "Cu", "Cu", "Cu", "Cu", "Cu", "Cu", "Cu", "Cu", "Cu", "Cu", "Cu", "Cu", "Cu", "Cu", "Cu", "Cu", "Cu", "Cu", "Cu", "Cu", "Cu", "Cu", "Cu", "Cu", "Cu", "Cu", "Cu", "Cu", "Cu"], "cartesian_positions_angstrom": [[-1.501, 2.7, -14.121], [-2.785, 4.953, -14.122], [-0.193, 0.46, -14.123], [2.154, 1.837, -14.113], [-0.423, 6.294, -14.114], [0.882, 4.075, -14.102], [0.317, 2.271, -12.488], [-0.963, 4.489, -12.487], [-4.601, 5.421, -12.465], [-2.246, 6.726, -12.462], [-3.282, 3.186, -12.401], [2.688, 3.607, -12.399], [-1.532, 2.699, -10.328], [0.003, 0.014, -10.296], [-3.092, 5.371, -10.293], [-0.011, 5.381, -10.234], [1.549, 2.678, -10.233], [3.108, 3.596, -9.69], [-3.095, 3.58, -9.688], [-1.556, 6.288, -9.665], [-4.649, 6.265, -9.664], [0.002, 3.586, -9.65], [3.107, 3.592, -7.744], [-3.1, 3.583, -7.743], [-4.657, 6.269, -7.734], [-1.558, 6.282, -7.734], [-0.004, 3.585, -7.727], [1.556, 2.688, -7.185], [0.0, 5.384, -7.185], [-3.104, 5.374, -7.178], [-0.004, 0.004, -7.178], [-1.554, 2.688, -7.174], [-3.105, 5.378, -5.261], [-1.554, 2.688, -5.259], [0.001, 5.381, -5.264], [-0.0, 0.001, -5.261], [1.555, 2.689, -5.264], [1.553, 0.896, -4.692], [-3.106, 3.585, -4.689], [-1.553, 6.276, -4.692], [3.105, 3.585, -4.689], [0.001, 3.586, -4.694], [1.553, 0.897, -2.781], [-3.106, 3.586, -2.781], [-1.553, 6.276, -2.781], [3.106, 3.586, -2.781], [0.0, 3.586, -2.781], [-3.106, 5.38, -2.193], [-1.553, 2.69, -2.193], [0.0, 5.38, -2.193], [0.0, 0.0, -2.193], [1.553, 2.69, -2.193], [-3.106, 5.38, -0.294], [-1.553, 2.69, -0.294], [0.0, 5.38, -0.294], [0.0, 0.0, -0.294], [1.553, 2.69, -0.294], [1.553, 0.897, 0.294], [-3.106, 3.586, 0.294], [-1.553, 6.276, 0.294], [3.106, 3.586, 0.294], [0.0, 3.586, 0.294], [1.553, 0.897, 2.193], [-3.106, 3.586, 2.193], [-1.553, 6.276, 2.193], [3.106, 3.586, 2.193], [0.0, 3.586, 2.193], [-3.106, 5.38, 2.781], [-1.553, 2.69, 2.781], [0.0, 5.38, 2.781], [0.0, 0.0, 2.781], [1.553, 2.69, 2.781], [-3.106, 5.379, 4.685], [-1.553, 2.69, 4.685], [0.003, 5.379, 4.682], [0.002, 0.001, 4.683], [1.555, 2.689, 4.685], [1.552, 0.896, 5.276], [-3.106, 3.586, 5.275], [-1.551, 6.276, 5.266], [3.108, 3.585, 5.272], [0.0, 3.587, 5.269], [-1.553, 6.275, 7.164], [0.0, 3.587, 7.171], [3.107, 3.586, 7.175], [-3.104, 3.587, 7.182], [-4.657, 6.277, 7.182], [-1.548, 2.688, 7.756], [-3.098, 5.384, 7.756], [1.551, 2.694, 7.758], [-0.007, 5.38, 7.763], [-1.554, 8.061, 7.763], [0.016, 5.386, 9.662], [-1.543, 2.693, 9.662], [-3.097, 5.382, 9.663], [1.562, 2.693, 9.663], [-6.198, 5.384, 9.664], [-3.096, 3.589, 10.18], [-4.65, 6.278, 10.185], [3.112, 3.582, 10.229], [-0.001, 3.591, 10.25], [-1.554, 6.268, 10.308], [-1.027, 5.06, 12.044], [-2.267, 7.22, 12.062], [0.26, 2.897, 12.097], [2.703, 4.052, 12.099], [-4.636, 6.009, 12.1], [-3.279, 3.658, 12.1], [-0.455, 6.837, 13.758], [-2.815, 5.476, 13.769], [0.834, 4.601, 13.772], [-1.511, 3.245, 13.776], [-0.198, 1.006, 13.776], [2.118, 2.347, 13.779], [-3.32, 3.695, 15.445], [-4.609, 5.928, 15.444], [0.31, 2.796, 15.441], [-0.986, 5.041, 15.437], [-2.278, 7.278, 15.437], [2.636, 4.146, 15.441], [-2.795, 5.486, 17.113], [2.121, 2.348, 17.11], [0.824, 4.59, 17.114], [-0.471, 6.829, 17.117], [-0.211, 1.001, 17.113], [-1.503, 3.245, 17.113], [-2.284, 7.276, 18.78], [2.636, 4.14, 18.779], [-3.313, 3.694, 18.78], [-4.605, 5.936, 18.777], [0.311, 2.795, 18.779], [-0.988, 5.034, 18.781], [-0.211, 1.003, 20.438], [-1.508, 3.249, 20.453], [-2.8, 5.49, 20.467], [2.124, 2.341, 20.466], [0.829, 4.581, 20.451], [-0.468, 6.828, 20.437]]}, "structure_relaxed_in_r2scan": {"lattice_angstrom": [[4.659, 2.69, 0.0], [-6.212, 5.38, 0.0], [3.061, -2.161, 36.298]], "species": ["Cu", "Cu", "Cu", "Cu", "Cu", "Cu", "Cu", "Cu", "Cu", "Cu", "Cu", "Cu", "Al", "Al", "Al", "Al", "Al", "N", "N", "N", "N", "N", "Al", "Al", "Al", "Al", "Al", "N", "N", "N", "N", "N", "Al", "Al", "Al", "Al", "Al", "N", "N", "N", "N", "N", "Al", "Al", "Al", "Al", "Al", "N", "N", "N", "N", "N", "Al", "Al", "Al", "Al", "Al", "N", "N", "N", "N", "N", "Al", "Al", "Al", "Al", "Al", "N", "N", "N", "N", "N", "Al", "Al", "Al", "Al", "Al", "N", "N", "N", "N", "N", "Al", "Al", "Al", "Al", "Al", "N", "N", "N", "N", "N", "Al", "Al", "Al", "Al", "Al", "N", "N", "N", "N", "N", "Cu", "Cu", "Cu", "Cu", "Cu", "Cu", "Cu", "Cu", "Cu", "Cu", "Cu", "Cu", "Cu", "Cu", "Cu", "Cu", "Cu", "Cu", "Cu", "Cu", "Cu", "Cu", "Cu", "Cu", "Cu", "Cu", "Cu", "Cu", "Cu", "Cu", "Cu", "Cu", "Cu", "Cu", "Cu", "Cu"], "cartesian_positions_angstrom": [[-1.483, 2.703, -14.154], [-2.768, 4.964, -14.158], [-0.172, 0.458, -14.159], [2.173, 1.846, -14.154], [-0.404, 6.299, -14.155], [0.898, 4.08, -14.146], [0.337, 2.269, -12.513], [-0.948, 4.493, -12.513], [-4.577, 5.429, -12.493], [-2.225, 6.73, -12.488], [-3.268, 3.189, -12.447], [2.7, 3.61, -12.443], [-1.535, 2.7, -10.328], [0.006, 0.015, -10.307], [-3.095, 5.375, -10.302], [-0.005, 5.382, -10.263], [1.55, 2.682, -10.261], [3.111, 3.596, -9.676], [-3.094, 3.585, -9.673], [-1.554, 6.287, -9.663], [-4.65, 6.27, -9.657], [0.001, 3.588, -9.648], [3.106, 3.59, -7.76], [-3.102, 3.584, -7.758], [-4.658, 6.27, -7.751], [-1.558, 6.28, -7.754], [-0.005, 3.585, -7.747], [1.555, 2.689, -7.177], [-0.001, 5.383, -7.177], [-3.105, 5.376, -7.172], [-0.004, 0.002, -7.172], [-1.555, 2.688, -7.168], [-3.106, 5.378, -5.267], [-1.555, 2.689, -5.265], [-0.001, 5.381, -5.268], [-0.002, 0.0, -5.267], [1.553, 2.69, -5.268], [1.552, 0.897, -4.687], [-3.107, 3.586, -4.685], [-1.554, 6.276, -4.686], [3.105, 3.586, -4.684], [-0.0, 3.587, -4.688], [1.553, 0.897, -2.781], [-3.106, 3.586, -2.781], [-1.553, 6.276, -2.781], [3.106, 3.586, -2.781], [0.0, 3.586, -2.781], [-3.106, 5.38, -2.193], [-1.553, 2.69, -2.193], [0.0, 5.38, -2.193], [0.0, 0.0, -2.193], [1.553, 2.69, -2.193], [-3.106, 5.38, -0.294], [-1.553, 2.69, -0.294], [0.0, 5.38, -0.294], [0.0, 0.0, -0.294], [1.553, 2.69, -0.294], [1.553, 0.897, 0.294], [-3.106, 3.586, 0.294], [-1.553, 6.276, 0.294], [3.106, 3.586, 0.294], [0.0, 3.586, 0.294], [1.553, 0.897, 2.193], [-3.106, 3.586, 2.193], [-1.553, 6.276, 2.193], [3.106, 3.586, 2.193], [0.0, 3.586, 2.193], [-3.106, 5.38, 2.781], [-1.553, 2.69, 2.781], [0.0, 5.38, 2.781], [0.0, 0.0, 2.781], [1.553, 2.69, 2.781], [-3.107, 5.379, 4.686], [-1.554, 2.69, 4.687], [0.002, 5.379, 4.684], [0.001, 0.0, 4.684], [1.554, 2.689, 4.687], [1.552, 0.896, 5.27], [-3.107, 3.586, 5.27], [-1.552, 6.276, 5.261], [3.108, 3.585, 5.266], [0.0, 3.587, 5.264], [-1.553, 6.274, 7.162], [-0.0, 3.586, 7.169], [3.107, 3.585, 7.172], [-3.105, 3.587, 7.178], [-4.658, 6.275, 7.178], [-1.55, 2.688, 7.745], [-3.098, 5.383, 7.749], [1.552, 2.692, 7.747], [-0.006, 5.38, 7.756], [-1.554, 8.06, 7.755], [0.011, 5.384, 9.66], [-1.547, 2.692, 9.656], [-3.097, 5.381, 9.663], [1.56, 2.69, 9.657], [-6.202, 5.381, 9.661], [-3.1, 3.589, 10.175], [-4.651, 6.274, 10.179], [3.107, 3.584, 10.21], [-0.002, 3.586, 10.23], [-1.556, 6.269, 10.296], [-1.033, 5.076, 12.071], [-2.254, 7.21, 12.079], [0.248, 2.911, 12.082], [2.712, 4.043, 12.083], [-4.635, 6.01, 12.093], [-3.277, 3.663, 12.093], [-0.442, 6.846, 13.761], [-2.823, 5.475, 13.779], [0.843, 4.604, 13.766], [-1.513, 3.245, 13.775], [-0.193, 1.015, 13.769], [2.115, 2.35, 13.775], [-3.316, 3.693, 15.452], [-4.613, 5.936, 15.451], [0.309, 2.803, 15.441], [-0.982, 5.046, 15.432], [-2.273, 7.284, 15.43], [2.643, 4.145, 15.44], [-2.788, 5.492, 17.109], [2.126, 2.355, 17.107], [0.824, 4.594, 17.115], [-0.474, 6.833, 17.122], [-0.212, 1.004, 17.12], [-1.498, 3.247, 17.116], [-2.288, 7.277, 18.8], [2.634, 4.143, 18.798], [-3.31, 3.7, 18.792], [-4.599, 5.944, 18.787], [0.316, 2.801, 18.792], [-0.987, 5.037, 18.799], [-0.205, 1.01, 20.456], [-1.504, 3.253, 20.475], [-2.8, 5.491, 20.492], [2.121, 2.344, 20.49], [0.829, 4.588, 20.471], [-0.464, 6.837, 20.454]]}}, {"contact_face": "(100)", "contact_strains_percent": [6.3, -1.8], "area_angstrom2": 66.8, "formula": "Al72Cu80N72", "electron_barrier_eV": 3.63, "hole_barrier_eV": 1.98, "interface_energy_J_per_m2": 2.17, "rough_electron_barrier_at_the_opposite_face_eV": 2.48, "k_mesh": [6, 2, 1], "largest_force_eV_per_angstrom": 0.01, "relaxation_settled": true, "thickest_mixed_layer_angstrom": 0.0, "contact_atoms": 80, "contact_atoms_over_3.6_angstrom_from_the_semiconductors": 60, "structure_from_the_learned_potential": {"lattice_angstrom": [[4.659, 2.69, 0.0], [-6.212, 10.759, 0.0], [3.291, -2.45, 36.669]], "species": ["Cu", "Cu", "Cu", "Cu", "Cu", "Cu", "Cu", "Cu", "Cu", "Cu", "Cu", "Cu", "Cu", "Cu", "Cu", "Cu", "Cu", "Cu", "Cu", "Cu", "Al", "Al", "Al", "Al", "Al", "Al", "Al", "Al", "N", "N", "N", "N", "N", "N", "N", "N", "Al", "Al", "Al", "Al", "Al", "Al", "Al", "Al", "N", "N", "N", "N", "N", "N", "N", "N", "Al", "Al", "Al", "Al", "Al", "Al", "Al", "Al", "N", "N", "N", "N", "N", "N", "N", "N", "Al", "Al", "Al", "Al", "Al", "Al", "Al", "Al", "N", "N", "N", "N", "N", "N", "N", "N", "Al", "Al", "Al", "Al", "Al", "Al", "Al", "Al", "N", "N", "N", "N", "N", "N", "N", "N", "Al", "Al", "Al", "Al", "Al", "Al", "Al", "Al", "N", "N", "N", "N", "N", "N", "N", "N", "Al", "Al", "Al", "Al", "Al", "Al", "Al", "Al", "N", "N", "N", "N", "N", "N", "N", "N", "Al", "Al", "Al", "Al", "Al", "Al", "Al", "Al", "N", "N", "N", "N", "N", "N", "N", "N", "Al", "Al", "Al", "Al", "Al", "Al", "Al", "Al", "N", "N", "N", "N", "N", "N", "N", "N", "Cu", "Cu", "Cu", "Cu", "Cu", "Cu", "Cu", "Cu", "Cu", "Cu", "Cu", "Cu", "Cu", "Cu", "Cu", "Cu", "Cu", "Cu", "Cu", "Cu", "Cu", "Cu", "Cu", "Cu", "Cu", "Cu", "Cu", "Cu", "Cu", "Cu", "Cu", "Cu", "Cu", "Cu", "Cu", "Cu", "Cu", "Cu", "Cu", "Cu", "Cu", "Cu", "Cu", "Cu", "Cu", "Cu", "Cu", "Cu", "Cu", "Cu", "Cu", "Cu", "Cu", "Cu", "Cu", "Cu", "Cu", "Cu", "Cu", "Cu"], "cartesian_positions_angstrom": [[-3.166, 10.921, -14.208], [-1.759, 3.121, -14.205], [-3.013, 5.275, -14.206], [-1.901, 8.772, -14.203], [1.806, 2.323, -14.204], [-4.243, 7.444, -14.202], [-0.64, 6.638, -14.191], [-0.492, 0.978, -14.193], [0.583, 4.492, -14.193], [-5.46, 9.605, -14.19], [-1.224, 4.876, -12.51], [-2.451, 7.016, -12.508], [-1.384, 10.536, -12.506], [-2.618, 12.672, -12.51], [2.364, 4.063, -12.486], [0.023, 2.733, -12.482], [-3.678, 9.172, -12.455], [-0.122, 8.396, -12.449], [1.14, 6.236, -12.426], [-4.912, 11.348, -12.423], [-3.088, 5.382, -10.321], [-3.094, 10.77, -10.32], [1.565, 2.684, -10.299], [-1.551, 2.7, -10.295], [0.003, 10.749, -10.266], [-1.56, 8.074, -10.261], [-0.005, 5.37, -10.238], [4.649, 2.688, -10.235], [-4.651, 11.653, -9.685], [1.556, 6.282, -9.684], [0.012, 8.957, -9.68], [-3.106, 8.978, -9.678], [0.009, 3.577, -9.666], [3.103, 3.596, -9.665], [-1.548, 11.651, -9.659], [-1.552, 6.279, -9.658], [-4.655, 11.656, -7.742], [0.005, 8.961, -7.741], [1.554, 6.28, -7.742], [-3.109, 8.973, -7.741], [0.002, 3.579, -7.736], [3.101, 3.59, -7.735], [-1.555, 11.652, -7.733], [-1.557, 6.276, -7.732], [0.0, 0.002, -7.185], [0.002, 5.378, -7.185], [-1.554, 8.073, -7.184], [-4.657, 8.066, -7.183], [-1.555, 2.692, -7.177], [1.554, 2.686, -7.176], [-3.108, 10.76, -7.174], [-3.106, 5.378, -7.174], [-4.657, 8.068, -5.264], [-3.106, 10.759, -5.26], [1.553, 8.069, -5.26], [-1.552, 8.07, -5.264], [3.106, 5.38, -5.261], [0.002, 5.38, -5.264], [0.001, 0.0, -5.264], [1.554, 2.688, -5.261], [-1.552, 11.655, -4.692], [1.552, 0.896, -4.689], [-0.001, 8.965, -4.69], [-3.106, 8.965, -4.69], [1.552, 6.275, -4.689], [-1.552, 6.276, -4.692], [3.106, 3.586, -4.691], [0.0, 3.586, -4.691], [-1.553, 11.656, -2.781], [1.553, 0.897, -2.781], [0.0, 8.966, -2.781], [-3.106, 8.966, -2.781], [1.553, 6.276, -2.781], [-1.553, 6.276, -2.781], [3.106, 3.586, -2.781], [0.0, 3.586, -2.781], [-4.659, 8.069, -2.193], [-3.106, 10.759, -2.193], [1.553, 8.069, -2.193], [-1.553, 8.069, -2.193], [3.106, 5.38, -2.193], [0.0, 5.38, -2.193], [0.0, 0.0, -2.193], [1.553, 2.69, -2.193], [-4.659, 8.069, -0.294], [-3.106, 10.759, -0.294], [1.553, 8.069, -0.294], [-1.553, 8.069, -0.294], [3.106, 5.38, -0.294], [0.0, 5.38, -0.294], [0.0, 0.0, -0.294], [1.553, 2.69, -0.294], [-1.553, 11.656, 0.294], [1.553, 0.897, 0.294], [0.0, 8.966, 0.294], [-3.106, 8.966, 0.294], [1.553, 6.276, 0.294], [-1.553, 6.276, 0.294], [3.106, 3.586, 0.294], [0.0, 3.586, 0.294], [-1.553, 11.656, 2.193], [1.553, 0.897, 2.193], [0.0, 8.966, 2.193], [-3.106, 8.966, 2.193], [1.553, 6.276, 2.193], [-1.553, 6.276, 2.193], [3.106, 3.586, 2.193], [0.0, 3.586, 2.193], [-4.659, 8.069, 2.781], [-3.106, 10.759, 2.781], [1.553, 8.069, 2.781], [-1.553, 8.069, 2.781], [3.106, 5.38, 2.781], [0.0, 5.38, 2.781], [0.0, 0.0, 2.781], [1.553, 2.69, 2.781], [-4.657, 8.069, 4.683], [-3.106, 10.758, 4.685], [1.553, 8.068, 4.685], [-1.552, 8.071, 4.684], [3.106, 5.38, 4.684], [0.002, 5.38, 4.682], [0.002, 0.002, 4.682], [1.554, 2.688, 4.684], [-1.552, 11.656, 5.265], [1.554, 0.896, 5.276], [0.0, 8.966, 5.275], [-3.106, 8.964, 5.276], [1.553, 6.275, 5.276], [-1.552, 6.276, 5.266], [3.106, 3.585, 5.27], [0.001, 3.587, 5.269], [-1.553, 6.276, 7.164], [-1.554, 11.656, 7.163], [-0.0, 3.586, 7.17], [3.106, 3.587, 7.172], [0.001, 8.966, 7.18], [-3.105, 8.966, 7.181], [1.555, 0.898, 7.182], [1.555, 6.278, 7.182], [-3.098, 10.761, 7.758], [-3.099, 5.385, 7.758], [-1.548, 2.686, 7.76], [1.552, 2.697, 7.76], [-0.006, 5.378, 7.761], [-1.552, 8.061, 7.763], [-1.555, 13.442, 7.761], [-0.008, 10.763, 7.763], [0.016, 5.387, 9.658], [-6.196, 10.765, 9.659], [-3.096, 10.762, 9.663], [-3.096, 5.384, 9.664], [-4.649, 8.076, 9.664], [-1.541, 2.692, 9.664], [-1.54, 8.07, 9.665], [1.562, 2.696, 9.665], [1.563, 6.279, 10.179], [1.562, 0.9, 10.18], [-3.098, 8.965, 10.2], [0.004, 8.97, 10.205], [3.114, 3.579, 10.247], [-0.001, 3.593, 10.253], [-1.55, 6.266, 10.298], [-1.558, 11.658, 10.3], [-0.984, 4.992, 12.049], [-2.359, 12.754, 12.053], [-1.135, 10.677, 12.091], [-2.171, 7.09, 12.096], [1.405, 6.318, 12.104], [-4.682, 11.482, 12.105], [0.266, 2.91, 12.109], [-3.389, 9.244, 12.108], [2.671, 4.121, 12.11], [0.117, 8.551, 12.108], [-5.205, 9.707, 13.817], [-0.388, 6.742, 13.818], [0.847, 4.596, 13.825], [-0.235, 1.091, 13.826], [-2.906, 11.033, 13.829], [-2.748, 5.381, 13.83], [-1.497, 3.24, 13.83], [-1.642, 8.89, 13.832], [2.077, 2.43, 13.831], [-3.973, 7.548, 13.832], [-1.101, 10.64, 15.55], [0.141, 8.483, 15.559], [1.381, 6.334, 15.562], [2.627, 4.185, 15.553], [-2.341, 12.79, 15.549], [-3.433, 9.295, 15.558], [-2.186, 7.141, 15.55], [-0.945, 4.991, 15.55], [0.298, 2.837, 15.554], [-4.674, 11.443, 15.562], [-1.645, 8.889, 17.279], [-0.404, 6.736, 17.282], [0.84, 4.585, 17.279], [2.085, 2.434, 17.278], [-2.884, 11.042, 17.28], [-3.973, 7.544, 17.277], [-2.729, 5.393, 17.279], [-1.487, 3.241, 17.279], [-0.248, 1.088, 17.28], [-5.218, 9.695, 17.282], [-2.19, 7.139, 19.003], [-0.944, 4.987, 19.004], [0.301, 2.837, 19.002], [-4.67, 11.445, 19.003], [-3.432, 9.292, 19.003], [0.145, 8.486, 19.002], [1.385, 6.334, 19.003], [2.624, 4.18, 19.003], [-2.344, 12.787, 19.004], [-1.098, 10.636, 19.003], [-2.732, 5.396, 20.739], [-1.489, 3.242, 20.725], [-0.245, 1.085, 20.721], [-5.212, 9.689, 20.734], [-3.97, 7.542, 20.743], [-0.399, 6.732, 20.725], [0.845, 4.579, 20.74], [2.084, 2.434, 20.744], [-2.888, 11.043, 20.733], [-1.644, 8.888, 20.721]]}, "structure_relaxed_in_r2scan": {"lattice_angstrom": [[4.659, 2.69, 0.0], [-6.212, 10.759, 0.0], [3.27, -2.464, 36.688]], "species": ["Cu", "Cu", "Cu", "Cu", "Cu", "Cu", "Cu", "Cu", "Cu", "Cu", "Cu", "Cu", "Cu", "Cu", "Cu", "Cu", "Cu", "Cu", "Cu", "Cu", "Al", "Al", "Al", "Al", "Al", "Al", "Al", "Al", "N", "N", "N", "N", "N", "N", "N", "N", "Al", "Al", "Al", "Al", "Al", "Al", "Al", "Al", "N", "N", "N", "N", "N", "N", "N", "N", "Al", "Al", "Al", "Al", "Al", "Al", "Al", "Al", "N", "N", "N", "N", "N", "N", "N", "N", "Al", "Al", "Al", "Al", "Al", "Al", "Al", "Al", "N", "N", "N", "N", "N", "N", "N", "N", "Al", "Al", "Al", "Al", "Al", "Al", "Al", "Al", "N", "N", "N", "N", "N", "N", "N", "N", "Al", "Al", "Al", "Al", "Al", "Al", "Al", "Al", "N", "N", "N", "N", "N", "N", "N", "N", "Al", "Al", "Al", "Al", "Al", "Al", "Al", "Al", "N", "N", "N", "N", "N", "N", "N", "N", "Al", "Al", "Al", "Al", "Al", "Al", "Al", "Al", "N", "N", "N", "N", "N", "N", "N", "N", "Al", "Al", "Al", "Al", "Al", "Al", "Al", "Al", "N", "N", "N", "N", "N", "N", "N", "N", "Cu", "Cu", "Cu", "Cu", "Cu", "Cu", "Cu", "Cu", "Cu", "Cu", "Cu", "Cu", "Cu", "Cu", "Cu", "Cu", "Cu", "Cu", "Cu", "Cu", "Cu", "Cu", "Cu", "Cu", "Cu", "Cu", "Cu", "Cu", "Cu", "Cu", "Cu", "Cu", "Cu", "Cu", "Cu", "Cu", "Cu", "Cu", "Cu", "Cu", "Cu", "Cu", "Cu", "Cu", "Cu", "Cu", "Cu", "Cu", "Cu", "Cu", "Cu", "Cu", "Cu", "Cu", "Cu", "Cu", "Cu", "Cu", "Cu", "Cu"], "cartesian_positions_angstrom": [[-3.144, 10.935, -14.227], [-1.736, 3.134, -14.228], [-2.993, 5.292, -14.226], [-1.877, 8.786, -14.228], [1.825, 2.342, -14.229], [-4.222, 7.463, -14.23], [-0.62, 6.653, -14.222], [-0.468, 0.994, -14.225], [0.605, 4.51, -14.228], [-5.439, 9.62, -14.224], [-1.199, 4.892, -12.525], [-2.435, 7.036, -12.52], [-1.354, 10.549, -12.519], [-2.595, 12.687, -12.526], [2.386, 4.078, -12.505], [0.046, 2.755, -12.502], [-3.66, 9.194, -12.481], [-0.1, 8.407, -12.477], [1.159, 6.244, -12.459], [-4.902, 11.363, -12.458], [-3.092, 5.384, -10.322], [-3.096, 10.77, -10.322], [1.564, 2.687, -10.307], [-1.551, 2.701, -10.306], [0.004, 10.753, -10.283], [-1.558, 8.075, -10.281], [-0.004, 5.374, -10.264], [4.652, 2.688, -10.263], [-4.65, 11.657, -9.672], [1.558, 6.284, -9.672], [0.01, 8.962, -9.667], [-3.105, 8.977, -9.666], [0.008, 3.58, -9.66], [3.105, 3.596, -9.659], [-1.549, 11.653, -9.654], [-1.553, 6.28, -9.653], [-4.657, 11.655, -7.758], [0.002, 8.961, -7.756], [1.553, 6.279, -7.758], [-3.109, 8.97, -7.756], [-0.0, 3.58, -7.753], [3.1, 3.589, -7.753], [-1.556, 11.651, -7.75], [-1.558, 6.275, -7.75], [-0.001, 0.0, -7.178], [0.0, 5.378, -7.178], [-1.555, 8.071, -7.175], [-4.658, 8.066, -7.174], [-1.556, 2.691, -7.171], [1.552, 2.686, -7.171], [-3.109, 10.759, -7.168], [-3.108, 5.377, -7.168], [-4.659, 8.068, -5.268], [-3.108, 10.758, -5.265], [1.551, 8.068, -5.265], [-1.554, 8.07, -5.268], [3.104, 5.38, -5.266], [-0.0, 5.379, -5.269], [-0.001, 0.0, -5.269], [1.552, 2.688, -5.266], [-1.553, 11.656, -4.687], [1.551, 0.896, -4.684], [-0.001, 8.966, -4.685], [-3.107, 8.965, -4.685], [1.552, 6.275, -4.684], [-1.553, 6.276, -4.687], [3.105, 3.586, -4.686], [-0.001, 3.586, -4.686], [-1.553, 11.656, -2.781], [1.553, 0.897, -2.781], [0.0, 8.966, -2.781], [-3.106, 8.966, -2.781], [1.553, 6.276, -2.781], [-1.553, 6.276, -2.781], [3.106, 3.586, -2.781], [0.0, 3.586, -2.781], [-4.659, 8.069, -2.193], [-3.106, 10.759, -2.193], [1.553, 8.069, -2.193], [-1.553, 8.069, -2.193], [3.106, 5.38, -2.193], [0.0, 5.38, -2.193], [0.0, 0.0, -2.193], [1.553, 2.69, -2.193], [-4.659, 8.069, -0.294], [-3.106, 10.759, -0.294], [1.553, 8.069, -0.294], [-1.553, 8.069, -0.294], [3.106, 5.38, -0.294], [0.0, 5.38, -0.294], [0.0, 0.0, -0.294], [1.553, 2.69, -0.294], [-1.553, 11.656, 0.294], [1.553, 0.897, 0.294], [0.0, 8.966, 0.294], [-3.106, 8.966, 0.294], [1.553, 6.276, 0.294], [-1.553, 6.276, 0.294], [3.106, 3.586, 0.294], [0.0, 3.586, 0.294], [-1.553, 11.656, 2.193], [1.553, 0.897, 2.193], [0.0, 8.966, 2.193], [-3.106, 8.966, 2.193], [1.553, 6.276, 2.193], [-1.553, 6.276, 2.193], [3.106, 3.586, 2.193], [0.0, 3.586, 2.193], [-4.659, 8.069, 2.781], [-3.106, 10.759, 2.781], [1.553, 8.069, 2.781], [-1.553, 8.069, 2.781], [3.106, 5.38, 2.781], [0.0, 5.38, 2.781], [0.0, 0.0, 2.781], [1.553, 2.69, 2.781], [-4.658, 8.069, 4.685], [-3.107, 10.758, 4.686], [1.552, 8.069, 4.686], [-1.553, 8.071, 4.685], [3.106, 5.38, 4.686], [0.001, 5.38, 4.684], [0.001, 0.001, 4.684], [1.553, 2.689, 4.686], [-1.552, 11.656, 5.261], [1.553, 0.896, 5.27], [-0.0, 8.967, 5.27], [-3.106, 8.965, 5.27], [1.553, 6.276, 5.27], [-1.552, 6.276, 5.261], [3.107, 3.586, 5.265], [0.0, 3.588, 5.264], [-1.553, 6.276, 7.162], [-1.553, 11.655, 7.161], [-0.0, 3.586, 7.168], [3.106, 3.586, 7.169], [0.0, 8.966, 7.178], [-3.105, 8.966, 7.179], [1.555, 0.897, 7.179], [1.554, 6.278, 7.179], [-3.098, 10.762, 7.75], [-3.1, 5.385, 7.749], [-1.548, 2.687, 7.748], [1.552, 2.695, 7.749], [-0.006, 5.379, 7.752], [-1.552, 8.061, 7.754], [-1.555, 13.442, 7.752], [-0.007, 10.763, 7.754], [0.012, 5.388, 9.655], [-6.199, 10.764, 9.656], [-3.098, 10.764, 9.662], [-3.098, 5.384, 9.662], [-4.653, 8.077, 9.661], [-1.545, 2.692, 9.659], [-1.543, 8.07, 9.661], [1.559, 2.696, 9.66], [1.56, 6.28, 10.171], [1.559, 0.9, 10.173], [-3.102, 8.968, 10.188], [0.003, 8.969, 10.193], [3.11, 3.582, 10.228], [-0.003, 3.592, 10.237], [-1.552, 6.267, 10.283], [-1.559, 11.66, 10.288], [-0.986, 4.996, 12.072], [-2.351, 12.747, 12.076], [-1.145, 10.685, 12.092], [-2.16, 7.078, 12.094], [1.409, 6.318, 12.099], [-4.677, 11.478, 12.099], [0.256, 2.913, 12.094], [-3.382, 9.238, 12.098], [2.678, 4.108, 12.094], [0.116, 8.554, 12.098], [-5.194, 9.709, 13.814], [-0.378, 6.747, 13.815], [0.855, 4.596, 13.816], [-0.23, 1.095, 13.82], [-2.91, 11.026, 13.833], [-2.755, 5.378, 13.831], [-1.499, 3.234, 13.828], [-1.639, 8.891, 13.828], [2.072, 2.428, 13.826], [-3.97, 7.548, 13.824], [-1.097, 10.641, 15.55], [0.14, 8.487, 15.562], [1.381, 6.332, 15.563], [2.628, 4.179, 15.549], [-2.338, 12.789, 15.543], [-3.432, 9.29, 15.558], [-2.183, 7.138, 15.545], [-0.941, 4.99, 15.545], [0.298, 2.84, 15.555], [-4.676, 11.445, 15.564], [-1.647, 8.887, 17.278], [-0.408, 6.736, 17.281], [0.841, 4.586, 17.278], [2.091, 2.436, 17.275], [-2.881, 11.04, 17.275], [-3.969, 7.546, 17.277], [-2.723, 5.393, 17.275], [-1.487, 3.238, 17.276], [-0.252, 1.087, 17.28], [-5.22, 9.696, 17.28], [-2.19, 7.136, 19.016], [-0.944, 4.987, 19.013], [0.302, 2.84, 19.004], [-4.668, 11.447, 19.002], [-3.431, 9.291, 19.01], [0.147, 8.489, 19.001], [1.386, 6.334, 19.005], [2.624, 4.178, 19.014], [-2.345, 12.786, 19.016], [-1.098, 10.639, 19.008], [-2.738, 5.394, 20.749], [-1.488, 3.244, 20.733], [-0.238, 1.09, 20.728], [-5.21, 9.692, 20.741], [-3.976, 7.54, 20.754], [-0.393, 6.736, 20.733], [0.843, 4.58, 20.75], [2.076, 2.432, 20.754], [-2.891, 11.044, 20.741], [-1.638, 8.892, 20.728]]}}], "run_times": ["structure search with the learned potential PET-MAD, 7 runs (82 to 253 atoms): 693 to 1,345 s each on 16 vCPUs (AMD EPYC, Intel Xeon).", "r²SCAN relaxation in our DFT code, 3 runs (138 to 253 atoms): 339 to 1,069 s each on 16 vCPUs (AMD EPYC, Intel Xeon).", "r²SCAN single point in our DFT code (253 atoms): 1,884 s on 60 vCPUs (Intel Xeon).", "r²SCAN single point in our DFT code, 2 runs (138 to 224 atoms): 172 to 320 s each on 16 vCPUs (AMD EPYC)."]}